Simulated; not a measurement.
{"formula": "Fr2RbTlCl6", "space_group": "Fm-3m", "property": "relaxed structure and formation energy", "method": {"name": "r²SCAN+rVV10", "program": "dft", "known_error": "On compounds with a large volume per atom in our tests, it missed measured formation enthalpies by 0.06 eV per atom and volumes by 1.7% on average."}, "notes": ["A learned potential took the relaxation's first steps, and DFT finished it. No distortion of lower symmetry was looked for, except any that an order of spins or orbitals brings, so the crystal may be unstable against one.", "The values with spin–orbit coupling rest on a further run, with no atom moved. All the others leave it out.", "The hull is built from a list of measured and predicted phases of these elements, in the same method. Most of those were relaxed by a learned potential and then loosely by DFT, which in a few left the potential's cell as it was.", "The formation energy is relative to bcc Fr (a calculated form, as the solid has never been made), bcc Rb, hcp Tl and Cl₂ molecules.", "Our list of phases has no other structure of this formula, so none was compared.", "Nearly all the compounds of Fr from which the hull is built are copies of like elements' compounds, so a missing competing phase is likelier than usual.", "Francium has no stable isotope, so this crystal is radioactive.", "The gap of a halide in r²SCAN+rVV10 is typically 25 to 35% too narrow, by our tests."], "structure": {"cell": {"a": 11.23}, "sites": [["Fr", "8c", 0.25, 0.25, 0.25], ["Rb", "4a", 0, 0, 0], ["Tl", "4b", 0.5, 0.5, 0.5], ["Cl", "24e", 0.2702, 0, 0]], "relaxed_in": "r²SCAN+rVV10", "before_relaxation": {"source": "a guess, made by putting other elements into another crystal's structure, with its cell estimated from like compounds, by learned potentials and a fit to DFT's volumes", "space_group": "Fm-3m", "cell": {"a": 11.424}, "sites": [["Fr", "8c", 0.25, 0.25, 0.25], ["Rb", "4a", 0, 0, 0], ["Tl", "4b", 0.5, 0.5, 0.5], ["Cl", "24e", 0.2711, 0, 0]]}}, "values": {"formation_energy_eV_per_atom": -1.802, "energy_above_hull_meV_per_atom": 21, "band_gap_eV": 3.05, "gap_is_direct": true, "least_direct_gap_eV": 3.05, "density_g_per_cm3": 4.45, "volume_Å3_per_atom": 35.4, "magnetic_order": "none", "formation_energy_with_spin_orbit_eV_per_atom": -1.792, "band_gap_with_spin_orbit_eV": 3.02, "least_direct_gap_with_spin_orbit_eV": 3.05, "dimensions_of_bonding": 3, "is_polar": false, "nearest_neighbours_Å": {"Tl–Cl": 2.58, "Rb–Cl": 3.03, "Fr–Cl": 3.98}, "neighbours": {"Fr": "12 Cl at 3.98 Å [FrCl₁₂ cuboctahedron]", "Rb": "6 Cl at 3.03 Å [RbCl₆ octahedron]", "Tl": "6 Cl at 2.58 Å [TlCl₆ octahedron]", "Cl": "1 Tl at 2.58 Å, 1 Rb at 3.03 Å and 4 Fr at 3.98 Å"}, "lowest_mixture_of_other_formulas": [{"formula": "Fr2TlCl5", "space_group": "Pnma", "share_of_atoms": 0.8, "formation_energy_eV_per_atom": -1.708, "structure_is_by_analogy": true}, {"formula": "RbCl", "space_group": "Pm-3m", "share_of_atoms": 0.2, "formation_energy_eV_per_atom": -2.282, "structure_is_from": "the Materials Project"}], "energy_above_that_mixture_meV_per_atom": 21}, "notes_on_the_results": {"notes": ["The RbCl in the mixture lies 5 meV per atom below its usual form, which is in space group Fm-3m (COD 9009736).", "The relaxed crystal is itself among the listed phases, one built by analogy with a form of Cs₂RbTlCl₆.", "No moments survive from a start with parallel spins.", "The band gap is direct, at Γ. The valence bands are as high at L, to within 0.01 eV."]}, "run_times": {"relaxation_and_ground_state": ["The learned potential PET-MAD, first guess at the structure, which DFT may not use (10 atoms): 13 s on 4 vCPUs (Intel Xeon).", "r²SCAN+rVV10 single point, 2 runs (10 atoms): 22 s (16 k-points) and 46 s (3×3×3 k-mesh, spin-polarised) on 4 vCPUs (Intel Xeon).", "r²SCAN+rVV10 relaxation (10 atoms, 3×3×3 k-mesh, 4 steps): 56 s on 4 vCPUs (Intel Xeon).", "r²SCAN+rVV10 relaxation (10 atoms, 5×5×5 k-mesh, 2 steps): 14 s on 16 vCPUs (Intel Xeon).", "r²SCAN+rVV10 single point with band energies, 2 runs (10 atoms, 3×3×3 k-mesh): 23 s (bands at 5 k-points) and 27 s (bands at 20 k-points) on 4 vCPUs (Intel Xeon).", "r²SCAN+rVV10+SOC single point with band energies (10 atoms, 16 k-points, bands at 7 k-points): 33 s on 16 vCPUs (Intel Xeon).", "Together these used 25 vCPU-minutes."]}}